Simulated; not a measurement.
{"formula": "Ba2Pd6AgGe", "space_group": "C2/m", "property": "plasma frequency and Fermi velocity", "method": {"name": "r²SCAN", "program": "The DFT code and BoltzTraP2 26.3.1", "known_error": "In our tests on 28 metals, its plasma frequencies missed the measured ones by 13% in the median and were mostly too high, most of all in the magnets Fe and FeSn, at 1.7 and 2.6 times the measured."}, "notes": ["BoltzTraP2 interpolated the bands from 699 irreducible k-points. The sums over the Fermi surface are at 300 K, without spin–orbit coupling. The plasma frequency is Drude's, unscreened. All electrons are taken to have one mean free path λ, which isn't calculated. Correlations that make electrons heavier are left out."], "structure": {"cell": {"a": 12.175, "b": 5.574, "c": 8.663, "beta": 130.9}, "sites": [["Ba", "4i", 0.262, 0, 0.8045], ["Pd", "4i", 0.2515, 0, 0.4027], ["Pd", "8j", 0.0145, 0.2454, 0.2843], ["Ag", "2a", 0, 0, 0], ["Ge", "2d", 0, 0.5, 0.5]], "relaxed_in": "r²SCAN", "starting_structure": "a calculated one from the Alexandria database"}, "values": {"plasma_frequency_eV": 3.19, "rms_fermi_velocity_1e5_m_per_s": 5.16, "resistivity_times_mean_free_path_1e-16_ohm_m2": 25.7, "lowest_plasma_frequency_eV": 2.68, "highest_plasma_frequency_eV": 3.6, "resistivity_times_mean_free_path_along_best_axis_1e-16_ohm_m2": 20.2, "resistivity_times_mean_free_path_along_worst_axis_1e-16_ohm_m2": 34.8}, "ground_state": {"method": "r²SCAN", "program": "dft", "energy_above_hull_meV_per_atom": 54, "magnetic_order": "none"}, "notes_on_the_results": {"notes": ["The plasma frequency is 3.60 eV at 7° from c, 3.21 along b and 2.68 at 7° from the normal to the bc plane, with a root mean square of 3.19. On their own k-mesh, these sums have 0.32 states per eV and atom at the Fermi level.", "The resistivity times λ is 20.2 × 10⁻¹⁶ Ω m² at 4° from c, 25.9 along b and 34.8 at 4° from the normal to the bc plane, with a harmonic mean of 25.7."]}, "run_times": {"this_property": ["r²SCAN single point with band energies, 5 runs (10 atoms, 240 k-points): from 18 s (bands at 699 k-points) to 26 s (bands at 320 k-points) on 16 vCPUs, summing to 1.9 min.", "BoltzTraP2, band interpolation and Boltzmann transport, 3 runs (10 atoms, 3 bands): from 3 s (106 irreducible k-points) to 4 s (699 irreducible k-points) on 4 vCPUs (Intel Xeon), summing to 10 s.", "Together these used 30 vCPU-minutes."]}}